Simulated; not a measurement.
{"defect": "Sn in place of In", "passivant": "H", "place": "6.6 Å into the bixbyite In₂O₃ from interface 1, bixbyite In₂O₃(001) under amorphous Al₂O₃", "stack": "amorphous Al₂O₃ on bixbyite In₂O₃(001)", "series": ["H beside Sn on the In site of bixbyite In₂O₃ in a stack of amorphous Al₂O₃ on bixbyite In₂O₃(001), by its depth at interface 1, bixbyite In₂O₃(001) under amorphous Al₂O₃"], "model": "The clean cell has 230 atoms and is 10.2 × 10.2 Å in the plane. It repeats 15 Å of bixbyite In₂O₃ and 12 Å of amorphous Al₂O₃, with no vacuum. The periodic stack has 15 Å of bixbyite In₂O₃(001), at its own lattice, and 12 Å of amorphous Al₂O₃, with two abrupt interfaces and no hydrogen. The glass was melted and quenched between the crystal's faces, with springs to keep the crystal whole, on the learned potential NEP89, and then annealed on the learned potential PET-MAD, while a restraint kept the layers from polarising along the normal. This one was chosen from 8 that r²SCAN relaxed, by their energies, gaps, built-in fields and odd coordinations. r²SCAN aged it by keeping whichever of 140 local disturbances lowered it, and relaxed its atoms and its period. It is one model of many possible local structures. The disorder of so small a cell leaves a built-in field of about 0.5 V/nm in the film, in HSE06, which shifts its levels with depth.", "method": "Plane-wave PAW DFT in our DFT code, with waves that fade out about a cutoff of 510 eV and end at 561, the one k-point (¼, ¼, ¼) and 0.01 eV of Gaussian smearing. The meta-GGA r²SCAN and the screened hybrid HSE06 each relaxed all the atoms, at a fixed lattice. The learned potential PET-MAD, which knows no charge, relaxed 46 starts of the bare defect and 82 with the passivant, and proposed their forms. Rough neutral single points, and then the relaxed states' orbitals, suggested which charges could be stable with the Fermi level between about -0.2 and 2.9 eV on HSE06's scale below. No charge past ±4 was tried, nor past ±2 in a cell that differs from the clean one only by an O atom or an added H. r²SCAN relaxed the likeliest forms, and any that were built by rule, with the charge +1 or 0 when bare and +2 or 0 with the passivant. In each charge that the bare defect or the passivated one held, it also relaxed any new form among the lowest two that another learned potential found from those forms and 32 or more distortions. For the bare and the passivated defect that search had two rounds, whose starts and forms are counted together, repeats included. The second had more and other distortions, and handed up to twice as many forms to r²SCAN. HSE06 relaxed the lowest of them, and further starts. Each charge's lowest state was then solved again with a free spin and a search for lower electronic states. A charge counts only if it stays at the defect, and its periodic images are removed by this study's own solution of Komsa and Pasquarello's model for layered dielectrics. The single points are only of the charges that HSE06 holds. So small a cell can't show a shallow level. A layer's band edges are calculated apart, in the same functional on a k-mesh, and lined up by the potential at its inner atoms. They are the bulk material's, and lack a thin layer's confinement, though a monolayer's are those of the lone sheet. A crystal's have r²SCAN's shift from spin–orbit coupling, which nothing else has, and a glass's lie in the tails of its bands. No energy has vibrations or temperature.", "known_errors": "Against 10 measured activation energies of H₂'s reaction with dangling bonds and of the H's loss, with zero-point terms, HSE06 was 0.35 eV off on average (16% of their size). That missed our marks, but beat predicting no change between like cases. The others' mean misses were: HISS 0.36 eV (17%), r²SCAN 0.39 eV (18%). At the Si and Ge of a channel, its barriers counted from H₂ in the gas were on average 0.33 eV too low (21%), and its energies to free an H atom 0.48 eV too high (18%). Some of the measured barriers count from H₂ dissolved in the oxide, which could move that first error by 0.1 eV (6%) either way. Those are all in Si, SiGe, SiC or SiO₂, and no other material's, passivant's or step's energy was checked. r²SCAN's anharmonic X–H stretches were on average 2.6% from 12 measured ones, some of them on free surfaces. That failed our check, as it did no better between like cases than predicting no change. Against 10 measured levels of dangling bonds at Si and SiC under SiO₂, HSE06 was 0.58 eV off on average (28% of the gap). That failed our check, as it did no better between like cases than predicting no change. On Si its +1/0 levels were on average 0.31 eV too low (28%), and its 0/−1 levels 0.13 eV too high (12%). On SiC those of a C adatom over a second-layer C, which may not be the measured centre, were 2.01 eV too high (62%). Against 46 measured levels of main-group defects in bulk crystals, placed in the middle of such stacks' channels, HSE06 gave a value for 43, and was 0.13 eV off on average (7% of the gap). That missed our marks, but beat predicting no change between like cases. Against 24 measured levels of transition metals placed likewise, HSE06 was 0.18 eV off on average (13% of the gap). That passed our check. Against 9 measured levels in insulators, which are less surely assigned, HSE06 gave a value for 7, and was 0.54 eV off on average (8% of the insulator's calculated gap), mostly too low. That missed our marks, but beat predicting no change between like cases. Against 36 measured valence offsets at insulators, HSE06 was 0.73 eV off on average (36% of their size), mostly too low. That missed our marks, but beat predicting no change between like cases. HSE06's isotropic hyperfine couplings were a median of 22% from 9 measured ones. That missed our marks, but beat predicting no change between like cases. A 4×4 k-mesh moved r²SCAN's formation energies of seven defects by up to 0.03 eV (about 1%) in a stack on Si that is 12 Å wide, and a Si vacancy's by 0.18 eV (about 5%) in one of 11 Å. The search for forms had one round unless the method says two, and it can miss a lower one, above all in a glass. After one round, a harder search put some charge over 0.1 eV lower in r²SCAN in 18 of 70 random defects, by 0.55 eV on average (19% of those formation energies) and up to 1.3. After two, a third round did so in 8 of 50 others, by 0.47 eV on average (23% of those formation energies) and up to 1.0. A state with fewer than two unpaired electrons had our DFT code's light search for lower electronic states, and its standard one lowered none of 180 such states. In 139 defects, VASP's r²SCAN levels on the same structures differed by 0.02 eV on average (0.8% of the first layer's HSE06 gap). In 73 cases drawn at random, a wider search from another seed found a passivated form over 0.1 eV lower in r²SCAN for 21, by up to 3.44 eV (74% of its binding energy). In 69 cases, VASP's r²SCAN binding energy on the same structures differed by 0.03 eV on average (0.5%).", "notes": ["The lone interstitial: In HSE06's charge +1 it brings the new bond O84–H231.", "Bare: None of the other charges that were tried gave HSE06 a deep level in that range. This cell can't show a shallow level.", "With the passivant: Other charges were tried only in r²SCAN, which gave none that HSE06 took up. This cell can't show a shallow level.", "The interstitial H that some binding energies count from isn't at the named place in every charge. In HSE06 its charge +1 lies 3.9 Å into the bixbyite In₂O₃."], "conventions": "Edges, levels and orbitals count from each functional's own valence edge of bixbyite In₂O₃, where that layer comes nearest to the bare defect, though a lone interstitial inside that layer counts from the edge at its own place. A built-in field makes that edge vary with depth, which moves any energy that changes the charge. A binding energy is what it takes to remove the passivant, and a reaction energy is negative where passivation gives energy off. An energy at an edge or at mid-gap has the Fermi level there in bixbyite In₂O₃, and each defect in its lowest held charge. Atoms keep their numbers in the clean stack, added ones follow those, and z runs across the layers. Each near atom is at its periodic image nearest the defect, so a bond may cross the cell's edge. An IAO charge is an atom's charge in our DFT code's intrinsic atomic orbitals.", "band_edges_eV": {"HSE06": {"bixbyite In₂O₃": {"valence": 0.0, "conduction": 2.6}, "amorphous Al₂O₃": {"valence": -0.1, "conduction": 5.33}}, "HISS": {"bixbyite In₂O₃": {"valence": 0.0, "conduction": 3.55}, "amorphous Al₂O₃": {"valence": -0.18, "conduction": 6.32}}, "TASK": {"bixbyite In₂O₃": {"valence": 0.0, "conduction": 2.67}, "amorphous Al₂O₃": {"valence": -0.06, "conduction": 6.05}}, "r²SCAN": {"bixbyite In₂O₃": {"valence": 0.0, "conduction": 1.67}, "amorphous Al₂O₃": {"valence": 0.01, "conduction": 4.38}}, "G₀W₀ from HSE06, in the bulk crystal, on HSE06's scale, with no like correction to the defect's levels": {"known_error": "G₀W₀'s edges aren't shown to be better than the hybrids'. It has no vertex terms or vibrations, its gap of Si is 1.41 eV, or 26% over the 1.12 measured at room temperature, and a start from r²SCAN made seven crystals' gaps 6 to 15% narrower.", "bixbyite In₂O₃": {"valence": -0.86, "conduction": 2.54}}}, "binding_energy_eV": {"against a free H atom": {"at the valence edge": {"HSE06": 4.68, "HISS": 5.23, "r²SCAN": 3.86}, "at mid-gap": {"HSE06": 3.38, "HISS": 3.46, "r²SCAN": 3.02}, "at the conduction edge": {"HSE06": 2.08, "HISS": 1.68, "r²SCAN": 2.19}}, "against interstitial H, as found at one place 7.3 Å into the bixbyite In₂O₃": {"at the valence edge, where HSE06 gives that the charge +1": {"HSE06": -0.38, "r²SCAN": -0.46}, "at mid-gap, where HSE06 gives that the charge +1": {"HSE06": -0.38, "r²SCAN": -0.46}, "at the conduction edge, where HSE06 gives that the charge +1": {"HSE06": -0.38, "r²SCAN": -0.46}}}, "reaction_energy_at_mid-gap_eV": {"exchanging atoms with H₂ molecules": {"HSE06": -1.12, "HISS": -1.2, "r²SCAN": -0.69}}, "effect on the gap of bixbyite In₂O₃": {"bare, it has the charge +1 across the gap, as a fixed charge or an ionised donor; with the passivant, it has the charge +2 across the gap, as a fixed charge or an ionised donor": ["HSE06", "HISS", "r²SCAN"]}, "lowest_held_charges_as_the_Fermi_level_rises_through_that_gap": {"bare": {"HSE06": ["+1"], "HISS": ["+1"], "TASK": ["+1"], "r²SCAN": ["+1"]}, "passivated": {"HSE06": ["+2"], "HISS": ["+2"], "r²SCAN": ["+2"]}}, "charge_transition_levels_eV": {"bare": "No deep level was found.", "passivated": "No deep level was found."}, "agreement_of_the_functionals": {"spread_of_the_binding_energy_at_mid-gap": "0.44 eV, or 13% of HSE06's binding energy", "all_give_the_reaction_with_the_elements_one_sign": true, "all_give_one_effect_on_the_gap": true}, "bare_at_mid-gap_in_HSE06": [{"charge": "+1", "net_spin_moment_mu_B": 0, "atoms": [{"atom": "Sn231", "bonds_angstrom": {"O72": 2.045, "O71": 2.05, "O56": 2.1, "O55": 2.106, "O57": 2.121, "O59": 2.141}, "iao_charge": 1.74}, {"atom": "Al128", "bonds_angstrom": {"O221": 1.756, "O213": 1.79, "O196": 1.811, "O228": 1.821}, "bond_angles_degrees": [93.9, 95.1, 101.3, 105.5, 125.7, 139.0], "iao_charge": 1.36, "iao_charge_in_the_clean_stack": 1.32}, {"atom": "O204", "bonds_angstrom": {"Al150": 1.793, "Al157": 1.893, "Al139": 2.034}, "bond_angles_degrees": [91.8, 96.4, 162.6], "iao_charge": -0.89, "iao_charge_in_the_clean_stack": -0.88}, {"atom": "Al133", "bonds_angstrom": {"O180": 1.872, "O217": 1.88, "O210": 1.916, "O221": 1.965, "O165": 1.968, "O230": 2.202}, "iao_charge": 1.33, "iao_charge_in_the_clean_stack": 1.32}, {"atom": "O196", "bonds_angstrom": {"Al158": 1.768, "Al128": 1.811, "Al150": 2.072}, "bond_angles_degrees": [97.7, 118.3, 144.0], "iao_charge": -0.89, "iao_charge_in_the_clean_stack": -0.88}], "new_bonds_angstrom": {"O55–Sn231": 2.11, "O56–Sn231": 2.1, "O57–Sn231": 2.12, "O59–Sn231": 2.14, "O71–Sn231": 2.05, "O72–Sn231": 2.05, "Al133–O230": 2.2, "Al139–O204": 2.03}, "broken_bonds_angstrom": {"Al128–O204": 2.71, "Al133–O196": 2.88}, "largest_move_of_a_host_atom_angstrom": {"within 5 Å": 0.11, "beyond": 0.52}, "included_correction_for_periodic_images_eV": 0.05}], "passivated_in_HSE06": [{"charge": "+2", "net_spin_moment_mu_B": 0, "atoms": [{"atom": "Sn231", "bonds_angstrom": {"O71": 2.054, "O72": 2.056, "O56": 2.088, "O57": 2.112, "O55": 2.125, "O59": 2.138}, "iao_charge": 1.74}, {"atom": "H232", "bonds_angstrom": {"O65": 0.982}, "iao_charge": 0.37}, {"atom": "In35", "bonds_angstrom": {"O86": 2.06, "O99": 2.116, "O84": 2.126, "O70": 2.18, "O102": 2.213}, "iao_charge": 1.24, "iao_charge_in_the_clean_stack": 1.23}, {"atom": "O65", "bonds_angstrom": {"H232": 0.982, "In29": 2.221, "In36": 2.279, "In31": 2.288}, "bond_angles_degrees": [80.3, 95.6, 96.9, 99.6, 127.4, 133.0], "iao_charge": -0.75, "iao_charge_in_the_clean_stack": -0.82}], "new_bonds_angstrom": {"O55–Sn231": 2.13, "O56–Sn231": 2.09, "O57–Sn231": 2.11, "O59–Sn231": 2.14, "O65–H232": 0.98, "O71–Sn231": 2.05, "O72–Sn231": 2.06}, "broken_bonds_angstrom": {"In35–O65": 2.68}, "largest_move_of_a_host_atom_angstrom": {"within 5 Å": 0.34, "beyond": 0.07}, "included_correction_for_periodic_images_eV": 0.22, "near_atoms_angstrom": {"O55": [-0.9, -0.18, -0.9], "Sn231": [0.4, 1.37, -0.27], "H232": [-0.4, -1.37, 0.27], "O72": [1.31, 0.28, 1.21], "O59": [1.74, 0.21, -1.45], "O65": [-0.79, -1.99, 0.93], "In20": [0.4, -1.2, -2.49], "O71": [-0.52, 2.47, 1.21], "In28": [2.6, -1.2, 0.11], "In29": [-2.65, -1.14, 0.08], "In36": [0.41, -1.18, 2.69], "O57": [-0.96, 2.47, -1.46], "O51": [1.37, -2.58, -1.1], "O56": [1.71, 2.86, -0.94], "O82": [1.82, -2.54, 1.67], "In31": [0.49, -3.81, 0.4], "In17": [2.96, 1.68, -2.46], "In27": [-1.8, 3.91, 0.12], "In18": [0.42, 3.88, -2.46], "O70": [-3.64, -2.61, 1.33], "O99": [-0.59, -2.63, 3.85], "In35": [-2.17, -3.44, 2.71], "O84": [-0.99, -4.84, 1.62], "O102": [-3.35, -2.13, 4.04], "O86": [-3.25, -4.98, 3.55]}}], "hydrogen's_vibrations_in_r²SCAN": {"charge": "+2", "stretches_with_only_that_bond's_atoms_moving_per_cm": [{"bond": "O65–H232", "length_angstrom": 0.986, "with_H": {"harmonic": 3315, "anharmonic_fundamental": 3036}, "with_D": {"harmonic": 2414, "anharmonic_fundamental": 2266}}], "harmonic_modes_of_its_H_with_all_other_atoms_held_per_cm": [855, 1000, 3223], "their_zero_point_energy_eV": {"H": 0.315, "D": 0.223}}, "higher_forms_with_the_passivant": {"charge +2": {"HSE06": [{"eV_higher": 0.1, "net_spin_moment_mu_B": 0, "new_bonds_angstrom": {"O55–Sn231": 2.18, "O55–H232": 0.99, "O56–Sn231": 2.06, "O57–Sn231": 2.08, "O59–Sn231": 2.14, "O71–Sn231": 2.04, "O72–Sn231": 2.03, "Al133–O230": 2.17, "Al139–O204": 2.01}, "broken_bonds_angstrom": {"In24–O55": 2.68, "Al128–O204": 2.76, "Al133–O196": 2.88, "Al156–O206": 2.55}}], "r²SCAN": [{"eV_higher": 0.07, "net_spin_moment_mu_B": 0, "new_bonds_angstrom": {"In3–O212": 2.48, "O55–Sn231": 2.18, "O55–H232": 1.0, "O56–Sn231": 2.06, "O57–Sn231": 2.1, "O59–Sn231": 2.14, "O71–Sn231": 2.04, "O72–Sn231": 2.04, "Al133–O230": 2.18, "Al139–O204": 2.0}, "broken_bonds_angstrom": {"In24–O55": 2.68, "Al128–O204": 2.8, "Al133–O196": 2.92}}, {"eV_higher": 0.13, "net_spin_moment_mu_B": 0, "new_bonds_angstrom": {"In3–O212": 2.5, "O55–Sn231": 2.08, "O56–Sn231": 2.07, "O57–Sn231": 2.07, "O59–Sn231": 2.11, "O71–Sn231": 2.07, "O72–Sn231": 2.14, "O72–H232": 0.98, "Al133–O230": 2.18, "Al139–O204": 2.01}, "broken_bonds_angstrom": {"In28–O72": 2.67, "Al128–O204": 2.79, "Al133–O196": 2.91}}, {"eV_higher": 0.49, "net_spin_moment_mu_B": 0, "new_bonds_angstrom": {"O55–Sn231": 2.12, "O56–Sn231": 2.07, "O57–Sn231": 2.07, "O59–Sn231": 2.12, "O71–Sn231": 2.03, "O72–Sn231": 2.13, "O72–H232": 0.99}, "broken_bonds_angstrom": {"In40–O72": 3.08}}, {"eV_higher": 0.67, "net_spin_moment_mu_B": 0, "new_bonds_angstrom": {"O55–Sn231": 2.09, "O56–Sn231": 2.06, "O57–Sn231": 2.14, "O59–Sn231": 2.08, "O71–Sn231": 2.12, "O71–H232": 0.97, "O72–Sn231": 2.04}, "broken_bonds_angstrom": {"In33–O71": 2.8}}, {"eV_higher": 0.72, "net_spin_moment_mu_B": 0, "new_bonds_angstrom": {"O55–Sn231": 2.11, "O56–Sn231": 2.1, "O57–Sn231": 2.14, "O59–Sn231": 2.14, "O68–H232": 0.97, "O71–Sn231": 2.06, "O72–Sn231": 2.05}, "broken_bonds_angstrom": {"In37–O68": 2.62}}, {"eV_higher": 0.83, "net_spin_moment_mu_B": 0, "new_bonds_angstrom": {"In3–O212": 2.45, "O55–Sn231": 2.1, "O56–Sn231": 2.07, "O57–Sn231": 2.32, "O57–H232": 0.97, "O59–Sn231": 2.13, "O71–Sn231": 2.05, "O72–Sn231": 2.01, "Al133–O230": 2.16, "Al139–O204": 1.99}, "broken_bonds_angstrom": {"In18–O57": 2.61, "Al128–O204": 2.82, "Al133–O196": 2.93}}]}}, "run_times": ["r²SCAN relaxation in our DFT code, 53 runs (230 to 231 atoms): 50 to 433 s each on 16 vCPUs (AMD EPYC, AMD EPYC 9755, Intel Xeon, Intel Xeon 6975P-C, Intel Xeon Platinum 8488C).", "search of the defect's forms with the learned potential PET-MAD, 6 runs (230 to 231 atoms): 144 to 325 s each on 16 vCPUs (AMD EPYC, Intel Xeon).", "r²SCAN single point with a search for lower states in our DFT code, 6 runs (230 to 231 atoms): 100 to 210 s each on 16 vCPUs (AMD EPYC, Intel Xeon, Intel Xeon 6975P-C).", "r²SCAN rough single points on the proposed forms in our DFT code, 10 runs (230 to 231 atoms): 56 to 267 s each on 16 vCPUs (AMD EPYC, Intel Xeon, Intel Xeon 6975P-C).", "relaxations with a learned potential, and not DFT, 11 runs (230 to 231 atoms): 6 to 16 s each on one shared H100.", "HSE06 relaxation in our DFT code, 5 runs (230 to 231 atoms): 186 to 1,093 s each on 16 vCPUs (AMD EPYC, AMD EPYC 9755).", "HSE06 single point with a search for lower states in our DFT code, 3 runs (230 to 231 atoms): 371 to 1,026 s each on 32 vCPUs (AMD EPYC, AMD EPYC 9755).", "HISS single point with a search for lower states in our DFT code, 3 runs (230 to 231 atoms): 462 to 1,011 s each on 32 vCPUs (AMD EPYC, Intel Xeon).", "TASK single point with a search for lower states in our DFT code, 2 runs (230 atoms): 94 to 244 s each on 16 vCPUs (AMD EPYC, Intel Xeon).", "r²SCAN displacements of hydrogen in our DFT code (231 atoms): 895 s on 16 vCPUs (Intel Xeon).", "HSE06 relaxation in our DFT code, 5 runs (231 atoms): 11 to 20 s each on one H200.", "HSE06 single point with a search for lower states in our DFT code, 3 runs (231 atoms): 27 to 30 s each on one H200."]}